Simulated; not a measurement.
{"formula": "La2TaIr4Si3", "space_group": "P-4m2", "property": "relaxed structure and formation energy", "method": {"name": "r²SCAN", "program": "dft", "known_error": "On alloys and other crystals with few anions or none in our tests, it missed measured formation enthalpies by 0.05 eV per atom and volumes by 1.5% on average. Its competing phases and elements may have used one too. Put on one zero, their energies agreed within 0.13 meV per atom in nine of ten, but about one magnetic run in fifty ended in another state."}, "notes": ["A learned potential took the relaxation's first steps, and DFT finished it. No distortion of lower symmetry was looked for, except any that an order of spins or orbitals brings, so the crystal may be unstable against one.", "The values with spin–orbit coupling rest on a further run, with no atom moved. All the others leave it out.", "The hull is built from a list of measured and predicted phases of these elements, in the same method. Most of those were relaxed by a learned potential and then loosely by DFT, which in a few left the potential's cell as it was.", "In our tests the cohesive energies of 22 transition metals missed by 0.4 eV per atom on average, and a compound carries its elements' errors in proportion.", "The states at the Fermi level are averaged over about 0.1 eV.", "A label such as Ir1 counts that element's sites, in the structure's order.", "Our list of phases has no other structure of this formula, so none was compared."], "values": {"formation_energy_eV_per_atom": -1.019, "energy_above_hull_meV_per_atom": 13, "cohesive_energy_eV_per_atom": 6.85, "band_gap_eV": 0.0, "states_at_fermi_level_per_eV_per_atom": 0.7, "unenhanced_sommerfeld_coefficient_mJ_per_K2_per_mol_of_atoms": 1.65, "density_g_per_cm3": 11.92, "volume_Å3_per_atom": 18.28, "magnetic_order": "none", "formation_energy_with_spin_orbit_eV_per_atom": -1.017, "band_gap_with_spin_orbit_eV": 0.0, "states_at_fermi_level_with_spin_orbit_per_eV_per_atom": 0.63, "dimensions_of_bonding": 3, "is_polar": false, "nearest_neighbours_Å": {"Ir–Si": 2.45, "Ta–Ir": 2.54, "La–Ir": 3.21}, "neighbours": {"La": "8 Ir (4 at 3.21 and 4 at 3.29 Å), 6 Si (4 at 3.22 and 2 at 3.39 Å) and 2 Ta at 3.39 Å [1 more Si at 3.80 Å]", "Ta": "4 Ir at 2.54 Å, 4 Si at 2.97 Å and 4 La at 3.39 Å [distorted cuboctahedron]", "Ir1 and Ir2": "4 Si at 2.45 Å, 4 Ir at 2.97 Å and 4 La at 3.29 Å", "Ir3": "3 Si (1 at 2.49 and 2 at 2.54 Å), 2 Ta at 2.54 Å and 4 La at 3.21 Å", "Si1": "4 Ir at 2.54 Å, 4 Ta at 2.97 Å and 4 La at 3.39 Å [distorted cuboctahedron]", "Si2": "5 Ir (4 at 2.45 and 1 at 2.49 Å) and 4 La at 3.22 Å [1 more La at 3.80 Å]"}, "shortest_distances_of_other_pairs_Å": {"Si–Si": 3.9}, "lowest_mixture_of_other_formulas": [{"formula": "LaIr2Si2", "space_group": "I4/mmm", "share_of_atoms": 0.5, "formation_energy_eV_per_atom": -1.125, "structure_is_from": "the Materials Project"}, {"formula": "LaIr2Si", "space_group": "I4_1/amd", "share_of_atoms": 0.267, "formation_energy_eV_per_atom": -1.075, "structure_is_by_analogy": true}, {"formula": "Ta3Ir", "space_group": "Pm-3n", "share_of_atoms": 0.133, "formation_energy_eV_per_atom": -0.542, "structure_is_by_analogy": true}, {"formula": "LaIrSi", "space_group": "P2_13", "share_of_atoms": 0.1, "formation_energy_eV_per_atom": -1.099, "structure_is_from": "the Materials Project"}], "energy_above_that_mixture_meV_per_atom": 13}, "structure": {"cell": {"a": 4.194, "c": 10.393}, "sites": [["La", "2g", 0, 0.5, 0.2564], ["Ta", "1a", 0, 0, 0], ["Ir", "1c", 0.5, 0.5, 0.5], ["Ir", "1d", 0, 0, 0.5], ["Ir", "2g", 0, 0.5, 0.8614], ["Si", "1b", 0.5, 0.5, 0], ["Si", "2g", 0, 0.5, 0.6222]], "relaxed_in": "r²SCAN", "before_relaxation": {"source": "a calculated one from the Alexandria database", "space_group": "P-4m2", "cell": {"a": 4.208, "c": 10.434}, "sites": [["La", "2g", 0, 0.5, 0.2563], ["Ta", "1a", 0, 0, 0], ["Ir", "1c", 0.5, 0.5, 0.5], ["Ir", "1d", 0, 0, 0.5], ["Ir", "2g", 0, 0.5, 0.8604], ["Si", "1b", 0.5, 0.5, 0], ["Si", "2g", 0, 0.5, 0.6233]]}}, "notes_on_the_results": {"notes": ["The formation energy is relative to double hcp La, bcc Ta, fcc Ir and diamond Si.", "The relaxed crystal is itself among the listed phases, one from Alexandria.", "No lower state came from starting with parallel or opposed spins."]}, "run_times": {"relaxation_and_ground_state": ["The learned potential PET-MAD, first guess at the structure, which DFT may not use (10 atoms): 18 s on 4 vCPUs (Intel Xeon).", "r²SCAN single point, 8 runs (10 atoms): from 12 s (196 k-points, light settings) to 26 s (196 k-points, spin-polarised, light settings) on 4 vCPUs (AMD EPYC), summing to 2.6 min.", "r²SCAN single point, 3 runs (20 atoms, spin-polarised, light settings): from 23 s (100 k-points) to 38 s (128 k-points) on 16 vCPUs (AMD EPYC), summing to 86 s.", "r²SCAN relaxation (10 atoms, 196 k-points, 6 steps): 29 s on 4 vCPUs (AMD EPYC).", "r²SCAN single point with band energies (10 atoms, 256 k-points, bands at 126 k-points): 14 s on 16 vCPUs (AMD EPYC).", "r²SCAN single point with density of states (10 atoms, 147 k-points, 1,176-point k-mesh for the density of states): 29 s on 4 vCPUs (AMD EPYC).", "r²SCAN+SOC single point with density of states (10 atoms, 147 k-points, 1,176-point k-mesh for the density of states): 48 s on 16 vCPUs (Intel Xeon).", "Together these used 55 vCPU-minutes."]}}